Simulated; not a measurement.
{"formula": "Ca3SiO", "space_group": "Imma", "property": "point defect", "of": {"defect": "O on Si's site"}, "method": {"name": "DD-RSH-CAM supercell at one k-point, with the atoms held where r²SCAN left them after a search in PBEsol, and corrected for its size", "program": "VASP 6.6.1, with our DFT code for the band gap and the permittivities, and pydefect 0.10.1 for the correction", "known_error": "This sort of defect wasn't checked systematically, but donors' levels deeper than 0.1 eV were 0.4 eV from measured ones on average, and anion vacancies' 0.2 eV."}, "notes": ["Those differ slightly, which adds to the error of any difference between the runs, and can by itself fail a check.", "Charges from +2 to 0 were calculated, in a supercell of 60 atoms whose images lie 11.5 Å apart. There, at one mean-value k-point, away from Γ, VASP relaxed nine defect structures with PBEsol, and then, with r²SCAN, the best at each charge that the defect held. A relaxation stops, often at its first step in the second functional, once it is predicted to gain under 4 meV more in the first or 8 meV in the second, and that gain is counted. One that runs out of steps may have up to 50 meV left. The size correction (after Kumagai and Oba) uses a static permittivity of 28 to 32 by axis, from our DFT code's perturbation theory with r²SCAN. That functional gives this crystal a direct gap of only 0.30 eV, so the permittivity is a rough one, from a coarse k-mesh that avoids the points of high symmetry.", "Only the nearest neighbours are listed, so longer bonds may be left out.", "In our tests on nine oxides of Zn, Cd or main-group metals, DD-RSH-CAM's gap was always wider than the measured one, by 0.7 eV on average. So this gap may be too wide, and levels may lie nearer one edge or both than is given.", "The remaining notes are on the crystal's structure and ground state.", "A measured crystal that otherwise matches it is reported with a distortion to a lower symmetry, which the calculated one lacks."], "caution": "Some of these results are doubtful; see the notes after them.", "values": {"host_band_gap_eV": 0.5, "stable_charges": [1, 0], "further_charges_may_be_stable": true, "transition_levels": [{"charges": "+1/0", "above_valence_band_eV": 0.21, "below_conduction_band_eV": 0.29}]}, "structure": {"cell": {"a": 6.636, "b": 9.387, "c": 6.659}, "sites": [["Ca", "4e", 0, 0.25, 0.0361], ["Ca", "8g", 0.25, 0.5184, 0.25], ["Si", "4e", 0, 0.25, 0.501], ["O", "4a", 0, 0, 0]], "relaxed_in": "r²SCAN", "starting_structure": "a calculated one from the Materials Project"}, "ground_state": {"method": "r²SCAN", "program": "our DFT code", "energy_above_hull_meV_per_atom": 0, "magnetic_order": "none"}, "notes_on_the_results": {"notes": ["VASP then ran DD-RSH-CAM on three of the defect's structures and on the perfect cell, with the atoms held. Those are the states that were stable in r²SCAN or might become so, and the hybrid hasn't tested any other charge. The valence-band top is the perfect cell's highest level, moved by r²SCAN's step from its k-point to the true top, and the gap of 0.5 eV is DD-RSH-CAM's by our DFT code. DD-RSH-CAM's share of exact exchange falls from 100% at short range to 7% at long range, which is the inverse of the crystal's electronic permittivity, and is half way between at 0.4 Å.", "As the Fermi level rises through the gap, the defect's charge goes from +1 to 0. (+1/0) lies 0.21 eV above the valence-band top and 0.29 eV below the conduction-band bottom. No negative state was found to be stable in the gap.", "Counting from the valence-band top, the study from r²SCAN's energies, in HSE06's gap of 0.6 eV, has (+1/0) at 0.33 eV. That puts (+1/0) 0.26 eV below HSE06's conduction-band bottom.", "At a charge of +1, with one unpaired electron and 37% of the atoms' spin on one O and one Ca, it has 5 Ca at 2.28 to 2.40 Å, where Si had 12 Ca at 3.10 to 3.56 Å (of which 7 Ca are now 4.07 to 4.75 Å away), and lies 1.5 Å off the site. At a charge of 0, it has 5 Ca at 2.21 to 2.36 Å, where Si had 12 Ca at 3.10 to 3.56 Å (of which 7 Ca are now 4.11 to 4.80 Å away), and lies 1.7 Å off the site.", "No run was made at a negative charge, since the search stops where PBEsol shows no level of the defect's own for more electrons, so such a state isn't ruled out.", "The remaining notes are on the crystal's structure and ground state.", "In r²SCAN, a gap as narrow as this crystal's is often half the real one, or less."]}, "run_times": {"this_property": ["Our DFT code, r²SCAN DFPT permittivity and Born charges with their ground state (10 atoms, 192 k-points, 2,592-point k-mesh for the density and further k-points of its own for the field's response): 2.2 min on 16 vCPUs (AMD EPYC).", "Our DFT code, RPA@r²SCAN dielectric matrix at one q-point with its ground state (10 atoms, 4 k-points, 865 empty bands, 150 eV screening cutoff): 13 s on 16 vCPUs (AMD EPYC).", "Our DFT code, DD-RSH-CAM single point (10 atoms, 4×4×4 k-mesh): 35 s on 16 vCPUs (AMD EPYC).", "Our DFT code, r²SCAN single point (10 atoms, 48 k-points): 4 s on 4 vCPUs (AMD EPYC).", "Our DFT code, HSE06 single point (10 atoms, 4×4×4 k-mesh): 19 s on 16 vCPUs (AMD EPYC).", "Our DFT code, r²SCAN single point with band energies (10 atoms, 108 k-points, bands at 4 k-points): 10 s on 4 vCPUs (AMD EPYC).", "Our DFT code, r²SCAN DFPT permittivity and Born charges with their ground state (10 atoms, 48 k-points): 64 s on 16 vCPUs (AMD EPYC).", "Our DFT code, r²SCAN DFPT Γ-point phonons with their ground state (10 atoms, 48 k-points): 5.3 min on 16 vCPUs (AMD EPYC).", "pydefect, finite-size charge corrections, 8 runs: 1 to 2 s each on 4 vCPUs (AMD EPYC), summing to 15 s.", "Its runs, timed or not, include those on the perfect crystal, and the semilocal search for the defect's structures."]}}